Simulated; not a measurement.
{"formula": "MgZr6Zn5", "space_group": "Immm", "property": "electric field gradients and quadrupole couplings", "method": {"name": "r²SCAN", "program": "dft", "known_error": "In our tests on 74 crystals, 83 quadrupole couplings of various elements lay typically 10% from the measured ones, and within 25% four times in five, though small ones can be far off."}, "notes": ["The gradients are for atoms at rest. Vzz is the tensor's principal value of largest size. A coupling is the size of eQVzz/h, for the isotope's tabulated quadrupole moment Q (Stone, IAEA, INDC(NDS)-0833, 2021). A site's number counts its element's sites in the structure's order."], "caution": "Some of these results are doubtful; see the notes after them.", "structure": {"cell": {"a": 4.73, "b": 6.727, "c": 14.216}, "sites": [["Mg", "2a", 0, 0, 0], ["Zr", "4h", 0, 0.2394, 0.5], ["Zr", "8l", 0, 0.2546, 0.1707], ["Zn", "2d", 0.5, 0, 0.5], ["Zn", "4i", 0, 0, 0.333], ["Zn", "4j", 0.5, 0, 0.1584]], "relaxed_in": "r²SCAN", "starting_structure": "a calculated one from the Alexandria database"}, "values": {"sites": {"Mg": {"Vzz_1e21_V_per_m2": -0.18, "asymmetry": 0.33, "isotope": "25Mg", "quadrupole_coupling_size_MHz": 0.856, "highest_NQR_line_MHz": 0.252}, "Zr1": {"Vzz_1e21_V_per_m2": 1.64, "asymmetry": 0.29, "isotope": "91Zr", "quadrupole_coupling_size_MHz": 6.97, "highest_NQR_line_MHz": 2.06}, "Zr2": {"Vzz_1e21_V_per_m2": -0.78, "asymmetry": 0.97, "isotope": "91Zr", "quadrupole_coupling_size_MHz": 3.3, "highest_NQR_line_MHz": 0.876}, "Zn1": {"Vzz_1e21_V_per_m2": -1.09, "asymmetry": 0.89, "Vzz_axis": "along b", "isotope": "67Zn", "quadrupole_coupling_size_MHz": 3.22, "highest_NQR_line_MHz": 0.867}, "Zn2": {"Vzz_1e21_V_per_m2": -0.09, "asymmetry": 0.32, "Vzz_axis": "along a", "isotope": "67Zn", "quadrupole_coupling_size_MHz": 0.28, "highest_NQR_line_MHz": 0.082}, "Zn3": {"Vzz_1e21_V_per_m2": 0.72, "asymmetry": 0.04, "Vzz_axis": "along b", "isotope": "67Zn", "quadrupole_coupling_size_MHz": 2.13, "highest_NQR_line_MHz": 0.638}}}, "ground_state": {"method": "r²SCAN", "program": "dft", "energy_above_hull_meV_per_atom": 28, "magnetic_order": "none"}, "notes_on_the_results": {"notes": ["At Zn2, a coarser mesh of k-points changes the gradient by 22%.", "At Mg, Zr1 and Zr2, a coarser mesh of k-points may change the gradient by up to a quarter, or by 0.04 × 10²¹ V/m² where it is small.", "Where the asymmetry is near 1, Vzz's sign and axis say little."]}, "run_times": {"this_property": ["r²SCAN single point with electric field gradients, 2 runs (12 atoms): 9 s (432 k-points) and 13 s (960 k-points) on 16 vCPUs (AMD EPYC)."]}}